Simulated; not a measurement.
{"formula": "TaNi9Si2", "space_group": "P4/mmm", "property": "orbital make-up of the electronic states", "method": {"name": "r²SCAN, with Löwdin's projections of the states", "program": "our DFT code", "known_error": "In our tests on 61 crystals, our DFT code and VASP agreed within 0.05 eV on a centre and 1 point on a share nine times in ten, but another choice of orbitals often changes a share by 10 to 60% of itself, and typically moves a centre by 0.1 eV, or by 0.3 for an early metal's d and 0.7 for a metal's p."}, "notes": ["Our DFT code projects the states on free atoms' orbitals, made orthogonal by Löwdin's method, and our own script averages over energy, so counts and shares are approximate.", "A shell's centre is the mean energy of the middle 80% of its filled states, over all its element's atoms, and its marks are the means around their 10% and 90% points. Its count includes its share of the bonds, so a formally empty shell has one too.", "Energies are from the Fermi level, and states are counted down to −12 eV, or −17 for Ta 5d and Si 3p. A shell may have gaps between its marks, so its centre is a mean and needn't be a level. Weight in a distant band can pull a mark far out, and the centre too.", "Densities of states are of both spins, and are converged to about 5%, except beside narrow peaks and in dips. Those at the Fermi level are averaged over about 0.1 eV, so beside a steep edge they take in its tail.", "The rest of the states lies in shells that aren't named, such as most elements' outer s, or in no orbital, as between the atoms. Most metals' empty p shells aren't projected on, so their neighbours' counts and shares take in part of that weight.", "These states are calculated without spin–orbit coupling, which would split Ta 5d."], "values": {"filled_shells": {"Ta 5d": {"electrons_per_atom": 4.1, "centre_eV": -4.09, "lower_mark_eV": -6.0, "upper_mark_eV": -1.8}, "Ni 3d": {"electrons_per_atom": 8.9, "centre_eV": -2.52, "lower_mark_eV": -4.5, "upper_mark_eV": -1.0}, "Si 3p": {"electrons_per_atom": 3.1, "centre_eV": -5.28, "lower_mark_eV": -7.8, "upper_mark_eV": -2.2}}, "states_at_the_fermi_level_per_eV_per_atom": 0.3, "mean_states_per_eV_per_atom_in_ranges_from_the_fermi_level": {"−1.5 to 0 eV": 1.07, "−0.3 to 0 eV": 0.19, "0 to 0.3 eV": 0.48, "0 to 1.5 eV": 0.62}, "shares_at_the_fermi_level_percent": {"Ni 3d": 73, "Si 3p": 16, "Ta 5d": 5, "the rest": 5}, "states_at_the_fermi_level_per_eV_per_atom_of_its_element": {"Ta 5d": 0.19, "Ni 3d": 0.3, "Si 3p": 0.3}}, "structure": {"cell": {"a": 3.542, "c": 10.473}, "sites": [["Ta", "1a", 0, 0, 0], ["Ni", "1c", 0.5, 0.5, 0], ["Ni", "2e", 0, 0.5, 0.5], ["Ni", "2h", 0.5, 0.5, 0.3379], ["Ni", "4i", 0, 0.5, 0.1757], ["Si", "2g", 0, 0, 0.3409]], "relaxed_in": "r²SCAN", "starting_structure": "a calculated one from the Alexandria database"}, "ground_state": {"method": "r²SCAN", "program": "our DFT code", "energy_above_hull_meV_per_atom": 14, "magnetic_order": "none"}, "notes_on_the_results": {"notes": ["Within 1.5 eV of the Fermi level the density of states, per eV and atom and averaged over about 0.1 eV, is highest (2.47) at the lower end of that range. Within 1.5 eV of the Fermi level it is lowest (0.17) at −0.20 eV."]}, "run_times": {"this_property": ["Our DFT code, r²SCAN single point with density of states (12 atoms, 400 k-points, 2,527-point k-mesh for the density of states): 24 s on 16 vCPUs (AMD EPYC)."]}}